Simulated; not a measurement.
{"formula": "V3Mo3Al2", "space_group": "R32", "property": "magnetic moments under pressure", "method": {"name": "r²SCAN, from cells of slightly less and more volume with the shape and atoms relaxed, at 0 K", "program": "dft", "known_error": "In our tests of r²SCAN on three strongly magnetic metals, the net moment's fall with pressure was within 12% of the measured one in two of them, but three times too small in YFe₂, and in 29 crystals whose d ln m/d ln V was 1 or more, another meta-GGA found no magnetic order in half, and typically differed by a factor of two in the rest."}, "caution": "The crystal's structure or ground state is in some doubt; see the notes after the results.", "values": {"log_moment_slope_with_log_volume": 5.59, "hydrostatic_bulk_modulus_GPa": 201}, "structure": {"cell": {"a": 6.888, "c": 8.394}, "sites": [["V", "9d", 0.2556, 0, 0], ["Mo", "9e", 0.7501, 0, 0.5], ["Al", "6c", 0, 0, 0.2452]], "relaxed_in": "r²SCAN", "starting_structure": "a calculated one from the Open Quantum Materials Database"}, "ground_state": {"method": "r²SCAN", "program": "dft", "energy_above_hull_meV_per_atom": 15, "magnetic_order": "ferromagnetic"}, "notes_on_the_results": {"notes": ["With 2% less and more volume (steps of 0.02 in ln V), and the shape and atoms relaxed, in the same magnetic order, the pressure changes by +4.20 and −3.84 GPa, which is a bulk modulus of 201 GPa. Each 1% of volume changes a by 0.35% and c by 0.31%.", "The integral of the spin density's size, which is 0.21 μB per atom, changes by −9.73% when squeezed and by +12.62% when stretched, so d ln m/d ln V is 5.59. The net moment changes by −0.054 and +0.067 μB per formula unit.", "The remaining notes are on the crystal's structure and ground state.", "DFT often gives a metal weak moments that the real one lacks, so this one's may not be real."]}, "run_times": {"this_property": ["r²SCAN relaxation in a fixed cell, 5 runs (8 atoms, 686 k-points, spin-polarised): from 19 s (2 steps) to 31 s (5 steps) on 16 vCPUs (AMD EPYC), summing to 2.0 min."]}}